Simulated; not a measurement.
{"stack": "Al₂O₃ on Ga-terminated GaSb(001)", "model": "The clean cell has 256 atoms and is 12.3 × 12.3 Å in the plane. It repeats 16 Å of GaSb and 12 Å of amorphous Al₂O₃, with no vacuum. The cell is a periodic stack of 16 Å of GaSb(001), at its own r²SCAN lattice in the plane, and 12 Å of amorphous Al₂O₃, of about 3.1 g/cm³. The channel's two faces have 34 Ga–O and 3 Ga–H bonds. Three of the crystal's own bonds beside them have opened. The film has just enough oxygen to close every shell. The learned potentials NEP89 and PET-MAD melted the film and cooled it over about 110 ps, with restraints that kept the faces' chosen bonds, the layers and a small dipole, and kept it from crystallising. It was chosen from several such quenches for a clean gap and a weak field in the channel, in r²SCAN. r²SCAN made and undid 12 defects in it, to let it settle, and relaxed its atoms and its period. A real interface has many local structures, and this is only one model.", "method": "Plane-wave PAW DFT, with waves that fade out about a cutoff of 510 eV and end at 561, the one k-point (¼, ¼, ¼) and 0.01 eV of Gaussian smearing. The meta-GGA r²SCAN and the screened hybrid HSE06 each relaxed all the atoms, at a fixed lattice. A layer's band edges are calculated apart, in the same functional on a k-mesh, and lined up by the potential at its inner atoms. They are the bulk material's, and lack a thin layer's confinement, though a monolayer's are those of the lone sheet. A crystal's have r²SCAN's shift from spin–orbit coupling, which nothing else has, and a glass's lie in the tails of its bands. The edges of GaSb are its own crystal's, unstrained, over the whole zone and with r²SCAN's shift from spin–orbit coupling. The edges of amorphous Al₂O₃ are the mean highest filled and lowest empty levels of 6 bulk cells of about 110 atoms. They lie in its bands' tails, lack spin–orbit coupling, and in HSE06 scatter by 0.16 and 0.10 eV. Learned potentials quenched those cells, which were picked from more for a low energy and a wide gap, and DFT relaxed them.", "known_errors": "Against 36 measured valence offsets at insulators, HSE06 was 0.73 eV off on average (36% of their size), mostly too low. That missed our marks, but beat predicting no change between like cases. Against 21 measured barriers for electrons, counted from either edge of the channel, HSE06 was 0.62 eV off on average (19% of their size). That missed our marks, but beat predicting no change between like cases. Laboratories differ by over 1 eV on several of these pairs, and many samples have an interlayer that these stacks lack. This stack's HSE06 barrier for holes from GaSb into amorphous Al₂O₃, as a mean over its interfaces, is 0.21 eV (7%) over the median of 2 laboratories' measurements. So small an interface with a glass has a dipole of its own: over the unstrained models of SiO₂ on Si(001), HSE06's barrier for holes runs from 3.4 to 4.1 eV, a range of 18%.", "band_offsets": [{"at": "interface 1, the upper cation-terminated (001) face of GaSb under Al₂O₃", "from": "GaSb", "into": "amorphous Al₂O₃", "barrier for holes, eV": {"HSE06": 3.08, "HISS": 3.63, "TASK": 2.67, "r²SCAN": 2.42}, "barrier for electrons, eV": {"HSE06": 1.81, "HISS": 2.0, "TASK": 2.79, "r²SCAN": 1.75}}, {"at": "interface 2, the lower cation-terminated (001) face of GaSb under Al₂O₃", "from": "GaSb", "into": "amorphous Al₂O₃", "barrier for holes, eV": {"HSE06": 3.85, "HISS": 4.43, "TASK": 3.51, "r²SCAN": 3.19}, "barrier for electrons, eV": {"HSE06": 1.03, "HISS": 1.2, "TASK": 1.96, "r²SCAN": 0.98}}], "layers": [{"material": "GaSb", "heights_angstrom": [-0.4, 16.0], "bulk_gap_eV": {"HSE06": 0.56, "HISS": 0.87, "TASK": 0.65, "r²SCAN": 0.21}, "HSE06's slope of an electron's energy along z, eV/nm, by a fit that is drawn towards zero where the sites scatter": -0.12}, {"material": "amorphous Al₂O₃", "heights_angstrom": [16.0, 28.3], "bulk_gap_eV": {"HSE06": 5.44, "HISS": 6.51, "TASK": 6.12, "r²SCAN": 4.37}, "HSE06's slope of an electron's energy along z, eV/nm, by a fit that is drawn towards zero where the sites scatter": -0.48}], "this_cell's_own_gap_at_its_k_point_eV": {"HSE06": 1.47, "HISS": 1.7, "TASK": 1.53, "r²SCAN": 1.1}, "structure_in_HSE06": {"lattice_angstrom": [[12.263, 0.0, 0.0], [0.0, 12.263, 0.0], [-0.652, 0.121, 28.647]], "symbols": ["Ga", "Ga", "Ga", "Ga", "Ga", "Ga", "Ga", "Ga", "Sb", "Sb", "Sb", "Sb", "Sb", "Sb", "Sb", "Sb", "Ga", "Ga", "Ga", "Ga", "Ga", "Ga", "Ga", "Ga", "Sb", "Sb", "Sb", "Sb", "Sb", "Sb", "Sb", "Sb", "Ga", "Ga", "Ga", "Ga", "Ga", "Ga", "Ga", "Ga", "Sb", "Sb", "Sb", "Sb", "Sb", "Sb", "Sb", "Sb", "Ga", "Ga", "Ga", "Ga", "Ga", "Ga", "Ga", "Ga", "Sb", "Sb", "Sb", "Sb", "Sb", "Sb", "Sb", "Sb", "Ga", "Ga", "Ga", "Ga", "Ga", "Ga", "Ga", "Ga", "Sb", "Sb", "Sb", "Sb", "Sb", "Sb", "Sb", "Sb", "Ga", "Ga", "Ga", "Ga", "Ga", "Ga", "Ga", "Ga", "O", "O", "O", "O", "O", "H", "O", "O", "O", "O", "O", "O", "O", "O", "O", "O", "O", "O", "O", "O", "O", "O", "O", "H", "Al", "Al", "O", "Al", "O", "O", "Al", "Al", "O", "O", "O", "O", "O", "O", "O", "Al", "Al", "O", "O", "O", "O", "O", "Al", "O", "Al", "O", "O", "O", "O", "O", "Al", "Al", "O", "Al", "O", "Al", "O", "O", "Al", "Al", "Al", "Al", "O", "Al", "O", "Al", "O", "O", "O", "Al", "O", "Al", "Al", "Al", "O", "O", "Al", "Al", "O", "O", "Al", "O", "O", "O", "Al", "Al", "O", "Al", "Al", "Al", "Al", "O", "Al", "O", "O", "Al", "O", "O", "O", "O", "O", "Al", "Al", "O", "O", "O", "Al", "O", "O", "Al", "O", "O", "Al", "Al", "O", "O", "Al", "O", "O", "Al", "Al", "Al", "O", "O", "Al", "Al", "Al", "O", "O", "Al", "O", "O", "Al", "O", "Al", "O", "Al", "Al", "Al", "O", "O", "O", "O", "O", "O", "O", "O", "O", "O", "O", "Al", "Al", "Al", "Al", "Al", "Al", "Al", "O", "O", "O", "Al", "Al", "O", "O"], "positions_angstrom": [[0.95, 3.0, 0.03], [2.51, -0.01, -0.01], [0.24, 8.5, 0.36], [2.76, 6.55, 0.33], [5.93, 2.76, 0.35], [8.75, 1.56, -0.39], [7.26, 9.12, 0.39], [8.48, 6.6, 0.5], [1.63, 4.7, 1.89], [4.23, 1.36, 1.75], [1.36, 10.56, 1.75], [4.57, 7.95, 1.67], [7.43, 4.46, 1.81], [10.74, 1.85, 1.4], [7.97, 11.12, 1.8], [10.66, 7.37, 1.92], [-0.32, -0.06, 3.06], [3.01, 3.01, 3.41], [-0.09, 5.97, 3.49], [2.99, 9.17, 3.35], [5.99, -0.12, 3.22], [9.17, 3.05, 3.24], [5.8, 6.14, 3.21], [9.14, 9.2, 3.28], [1.29, 1.45, 4.73], [4.5, 4.59, 4.9], [1.47, 7.62, 4.86], [4.49, 10.7, 4.87], [7.55, 1.49, 4.72], [10.59, 4.49, 4.95], [7.51, 7.61, 4.73], [10.62, 10.73, 4.83], [-0.13, 2.94, 6.43], [2.9, -0.02, 6.31], [-0.07, 9.19, 6.32], [2.95, 6.09, 6.42], [6.09, 3.03, 6.31], [9.04, -0.02, 6.32], [6.03, 9.12, 6.37], [9.03, 6.13, 6.34], [1.41, 4.55, 7.92], [4.48, 1.53, 7.81], [1.41, 10.7, 7.89], [4.48, 7.6, 7.95], [7.55, 4.55, 7.89], [10.55, 1.45, 7.95], [7.55, 10.7, 7.88], [10.64, 7.66, 7.82], [-0.12, -0.06, 9.44], [2.99, 3.02, 9.4], [-0.14, 6.13, 9.4], [2.89, 9.12, 9.44], [6.0, 0.01, 9.37], [9.05, 3.05, 9.47], [5.99, 6.01, 9.45], [9.15, 9.19, 9.37], [1.43, 1.52, 10.91], [4.48, 4.47, 11.06], [1.35, 7.61, 11.06], [4.44, 10.73, 10.83], [7.47, 1.54, 11.02], [10.61, 4.61, 10.95], [7.64, 7.57, 10.79], [10.64, 10.68, 11.01], [-0.06, 3.11, 12.42], [2.96, -0.02, 12.43], [-0.16, 9.17, 12.66], [2.91, 6.0, 12.54], [5.95, 2.96, 12.76], [9.1, 0.03, 12.45], [6.08, 9.15, 12.11], [9.06, 6.12, 12.49], [1.39, 4.48, 14.18], [4.29, 1.35, 14.24], [1.46, 10.8, 14.07], [4.7, 7.58, 13.66], [7.63, 4.63, 14.14], [10.66, 1.61, 13.94], [7.45, 10.67, 13.71], [10.41, 7.68, 14.2], [0.07, 0.35, 15.51], [2.43, 2.52, 15.84], [-0.42, 5.91, 15.54], [3.43, 9.32, 15.08], [5.71, -0.59, 15.4], [9.48, 3.34, 15.58], [6.28, 6.45, 15.57], [8.47, 9.07, 15.5], [1.16, 1.38, 16.58], [6.94, 8.18, 16.25], [4.83, 10.11, 16.1], [-1.49, 4.58, 16.33], [-0.93, -0.09, 17.08], [3.18, 3.23, 16.98], [0.34, 6.71, 17.18], [2.39, 7.92, 16.03], [6.98, 0.08, 16.62], [8.77, 2.33, 16.97], [6.7, 5.54, 17.32], [9.04, 10.28, 16.91], [8.44, 8.6, 28.67], [0.68, 7.46, 27.88], [0.86, 1.47, 27.8], [6.23, 1.29, 28.1], [1.42, 3.85, 27.25], [3.62, -0.18, 27.54], [-1.26, 9.46, 27.51], [3.1, 6.04, 27.5], [4.93, 3.99, 27.44], [9.19, 1.27, 26.7], [6.43, 9.32, 27.16], [6.52, 7.65, 29.74], [4.23, -1.0, 24.42], [9.29, 9.09, 27.26], [4.58, 3.86, 18.65], [-7.18, 5.9, 24.62], [-0.07, 3.56, 21.2], [6.55, 7.95, 18.89], [5.4, -7.93, 17.11], [6.77, 7.81, 26.31], [10.17, -4.01, 20.59], [-2.98, 20.28, 23.46], [-1.13, -2.12, 18.88], [-6.49, 10.06, 20.77], [8.83, 2.71, 19.69], [2.16, -2.9, 22.83], [-3.51, -1.74, 26.47], [7.69, -3.45, 23.13], [0.52, 19.56, 26.04], [9.87, 12.15, 23.97], [-4.49, -1.73, 22.57], [5.18, 18.83, 23.0], [11.37, 1.6, 22.71], [4.06, 0.48, 18.9], [-0.07, -2.07, 22.3], [6.43, 14.12, 18.75], [10.8, 10.5, 17.17], [8.53, 0.36, 18.74], [12.78, 1.81, 24.76], [2.73, 6.22, 18.58], [-12.48, 8.4, 22.7], [7.39, -6.85, 20.13], [2.07, 5.51, 24.1], [9.73, 1.73, 18.48], [0.76, -5.27, 20.33], [18.44, -0.98, 22.07], [6.91, 9.02, 24.68], [-4.22, 3.89, 20.96], [0.39, -3.14, 25.42], [11.26, 2.48, 17.88], [7.45, 6.43, 18.62], [10.3, 1.82, 21.25], [3.58, 7.49, 26.58], [7.03, 9.02, 20.17], [-10.74, 1.77, 19.4], [10.52, -4.56, 22.21], [13.85, -3.31, 18.38], [18.72, 6.14, 21.55], [15.25, 10.33, 25.19], [-4.38, 3.49, 27.25], [4.18, 2.2, 20.85], [0.45, 2.87, 23.06], [8.05, 2.72, 24.6], [1.32, 7.99, 21.66], [0.88, -3.91, 16.84], [5.52, -10.43, 21.95], [3.57, 5.15, 25.06], [-3.19, 6.9, 18.52], [1.29, 14.59, 26.27], [7.62, 13.57, 20.1], [5.14, 19.5, 25.76], [11.61, 16.56, 23.57], [0.11, 13.28, 18.35], [1.33, 10.96, 27.31], [-1.54, 3.7, 26.2], [-1.04, 5.46, 19.08], [5.79, -3.27, 17.4], [9.41, -0.25, 25.73], [13.08, 9.74, 20.85], [-0.14, -1.82, 26.5], [13.05, 6.08, 18.86], [3.41, 6.83, 17.03], [-4.47, 4.42, 24.06], [1.77, 1.87, 22.22], [1.97, 0.29, 22.84], [13.07, 5.61, 25.31], [4.25, -4.08, 17.85], [11.59, 12.75, 24.16], [-0.34, -2.81, 16.39], [18.24, 2.92, 16.33], [7.15, -4.37, 21.66], [-5.29, 18.58, 27.44], [13.2, 16.56, 18.48], [-10.33, -3.14, 24.54], [9.49, 19.27, 24.96], [4.5, 2.83, 23.16], [-1.27, 13.33, 19.75], [7.3, 17.15, 22.48], [10.93, -7.76, 21.98], [14.58, 7.58, 25.31], [5.44, -10.65, 25.53], [13.42, -8.9, 19.97], [2.29, 6.66, 22.7], [3.28, 12.74, 24.08], [3.68, 5.05, 19.57], [3.83, -5.39, 21.89], [8.62, 7.83, 26.17], [4.44, 5.64, 16.32], [15.27, 10.49, 26.97], [9.56, 3.46, 21.85], [11.29, -0.44, 25.81], [3.34, 10.12, 21.58], [4.77, 2.12, 19.18], [-7.11, -0.94, 19.48], [3.26, -3.99, 20.91], [-1.75, -13.91, 21.73], [7.07, 1.81, 17.1], [3.19, 8.74, 19.14], [6.93, 13.54, 24.58], [1.13, -0.51, 18.82], [12.77, 11.59, 23.29], [10.18, 18.91, 19.77], [6.1, 12.45, 20.67], [8.85, 0.71, 21.45], [-3.06, -0.64, 22.46], [4.64, -1.63, 22.85], [0.6, -2.1, 19.2], [20.61, 10.1, 19.66], [-5.25, 10.47, 25.82], [9.17, 15.22, 26.11], [-4.41, 11.24, 17.92], [9.17, 5.34, 24.61], [4.74, 5.95, 20.68], [-6.91, -0.96, 25.79], [3.58, 10.38, 19.67], [6.14, 0.62, 23.12], [6.22, 10.53, 18.26], [-5.82, 4.91, 25.15], [-1.89, 6.08, 21.56], [-1.19, 6.78, 25.57], [3.0, 2.65, 25.9], [1.97, 3.97, 23.28], [-8.27, 14.3, 24.63], [-5.71, 4.65, 26.96], [-0.92, 17.24, 25.18], [5.17, 12.74, 26.92], [11.49, -8.09, 17.9], [-9.8, 0.25, 19.69], [15.31, 3.13, 22.06], [3.47, 8.94, 27.48], [6.89, -9.67, 21.26], [2.6, 4.19, 20.64], [3.18, 16.63, 26.74], [-2.29, -2.36, 20.14], [-4.64, -0.16, 25.21], [-9.62, 11.81, 21.39]]}, "run_times": ["r²SCAN relaxation (256 atoms): 137 s on 16 vCPUs (AMD EPYC).", "r²SCAN single point with a search for lower states in the DFT code (256 atoms): 99 s on 32 vCPUs (AMD EPYC).", "HSE06 relaxation (256 atoms): 346 s on 32 vCPUs (AMD EPYC).", "HSE06 single point with a search for lower states in the DFT code (256 atoms): 52 s on one H200.", "HISS single point with a search for lower states in the DFT code (256 atoms): 76 s on one H200.", "TASK single point with a search for lower states in the DFT code (256 atoms): 14 s on one H200."]}